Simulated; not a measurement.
{"formula": "YAg2Si2", "space_group": "I4/mmm", "property": "Bader charges", "method": {"name": "r²SCAN, with Bader's analysis of the density", "program": "our DFT code", "known_error": "In our tests on over 100 crystals, our DFT code's and VASP's mean charges of an element differed by 0.01 e in the median, and by about 0.3 e at most, in perchlorates, where our DFT code's match a calculation with all the electrons."}, "notes": ["A Bader charge is not an oxidation state: in a salt it's usually smaller, and in an alloy it also counts how the atoms share the space.", "Our own script averages the atoms' charges, and gives any maximum of the density on a bond between two like atoms of a non-metal or metalloid to those atoms.", "Electrons between the atoms, as in an electride, count as an atom's unless the density has a maximum there."], "structure": {"cell": {"a": 4.131, "c": 10.765}, "sites": [["Y", "2a", 0, 0, 0], ["Ag", "4d", 0, 0.5, 0.25], ["Si", "4e", 0, 0, 0.394]], "relaxed_in": "r²SCAN", "starting_structure": "a calculated one from the Materials Cloud three-dimensional crystals database, as copied in the data set Massive Atomic Diversity"}, "values": {"mean_charges_e": {"Y": 1.73, "Ag": -0.37, "Si": -0.49}, "mean_basin_volumes_Å3": {"Y": 16.0, "Ag": 18.9, "Si": 19.0}}, "ground_state": {"method": "r²SCAN", "program": "our DFT code", "energy_above_hull_meV_per_atom": 0, "magnetic_order": "none"}, "run_times": {"this_property": ["Our DFT code, r²SCAN single point with Bader charges (5 atoms, 972 k-points): 7 s on 4 vCPUs (Intel Xeon)."]}}